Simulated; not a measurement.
{"material": "amorphous SiO₂/largely crystalline HfO₂ with an oxide layer of 75% Pr and 25% Sr", "family": "dipole layers between amorphous silica and largely crystalline hafnia", "design": {"dopant": "Sr", "codopant": "Pr", "share": 75}, "added_cations_1e14_per_cm2": {"Pr": 5.44, "Sr": 1.81}, "method": "Learned potentials made this structure. NEP89 quenched the two films, and PET-MAD relaxed them, and then, with every mass set to 25 u, melted the middle of the stack at 5000 K, held it at 3200 K for 4.5 ps, cooled it to 1400 K in 9 ps and then to 100 K, and relaxed it. r²SCAN in our DFT code at 500 eV (PAW, Γ point, dipole correction) then relaxed it for up to 12 steps, towards 0.12 eV/Å. Atoms tagged 0 stayed where the potentials put them, and those tagged 2 moved as one body. The undoped stacks' and crystalline oxides' values were calculated beforehand in our DFT code, with the same PAW files. A threshold shift is the vacuum step of a blank, which is the same stack with a layer of HfO₂, less this stack's. The learned potential is poor for open 4f shells, so it melted La in place of Pr, and only the DFT relaxation tells the two apart. There Pr is trivalent, with its 4f electrons held in the core, so their levels are left out of the gap.", "check_against_measurements": "This method missed its check: for six elements, differences between mean shifts were 0.32 V off, where 0.25 was allowed and predicting no change gives 0.44. That supports a large change's direction, and not its size. The other quantities are unchecked. No measured shift was compared for Pr. Measured with Sr alone, in other stacks: the most negative of five caps of unknown dose (Kirsch et al., Applied Physics Letters, 2008), whose shifts were 0.25 to 0.6 V in size (Sivasubramani et al., VLSI Symposium 2007).", "limits": "There is no silicon channel, gate metal or fixed charge, and the layer was put at the interface by hand. The potentials have no explicit long-range electrostatics. PET-MAD's energies favour large dipoles more than r²SCAN's do, so it probably exaggerates differences between layers. The slab's free faces can set its gap. The melt's height is fixed by an assumed volume for each oxide, which the added thickness mostly repeats.", "note": "This is one small glass. Its step scatters from glass to glass by 0.6 to 1.2 V, depending on the layer, so only the mean of many is a prediction. A state's shares are as our DFT code divides it among the atoms, and another division would give other shares.", "caution": "Some of these results are doubtful; see the notes after them.", "zero_of_the_shifts": "The blank only adds HfO₂ to HfO₂, which should shift nothing, yet its vacuum step lies 0.26 ± 0.05 V from that of the stack with no layer, for an unknown cause. So the zero of these shifts is unsure by about that much, and those from the blank were mostly more negative than the measured ones.", "threshold_shift_of_all_cells_V": {"mean": -0.801, "standard_error": 0.067, "cells": 128, "mean_from_the_stack_with_no_layer": -0.536}, "r2SCAN": {"vacuum_step_hafnia_less_silica_eV": -0.701, "slab_gap_eV": 4.529, "highest_filled_state_shares": {"O": 0.94, "Si": 0.04, "Hf": 0.0, "Sr": 0.01, "Pr": 0.01}, "lowest_empty_state_shares": {"O": 0.58, "Si": 0.05, "Hf": 0.11, "Sr": 0.02, "Pr": 0.24}, "threshold_shift_V": -0.819, "largest_force_left_eV_per_angstrom": 0.079, "dopants": {"Pr": {"effective_coordination_number": 5.99, "oxygen_bond_angstrom": 2.434, "share_of_its_oxygens_on_Si": 0.65, "share_of_its_oxygens_on_Hf": 0.39}, "Sr": {"effective_coordination_number": 4.46, "oxygen_bond_angstrom": 2.5, "share_of_its_oxygens_on_Si": 0.7, "share_of_its_oxygens_on_Hf": 0.2}}, "Si_O_Si_bridges": 39, "oxygens_on_one_Si": 18, "O_O_bonds": 0}, "structure_from_the_learned_potentials": {"cell_angstrom": [10.5, 10.5, 30.0], "elements": "O Si O Si O O O Si O O Si Si O O Si Si O Si O Si O O O O O O Si O O Si Si O Si O O O O O O O O O Si O Si Si Si Si O O O O O O O O Si Si O O O O Si Si O O Si O O O O Si O O Hf O Hf O O O O O O O Hf Hf O Hf O O O O O O O O O O O Hf O Hf O O O Hf Hf O Hf O Hf O O O O Hf O O O O O Hf Hf Hf O Hf O Hf O O O O O Hf Hf O Hf Hf Hf O Hf O Hf O Sr Sr O O Pr O Pr O Pr O Pr O O O Pr Pr O O O", "tags": "1001101011100111000101100011100111001000000110010111100010001011001111101211211111111112221221112222222121112221222121212221111122212112222111221111111111111111111", "positions_angstrom": [[7.086, 3.934, 12.596], [8.084, 5.656, 6.927], [2.458, 1.23, 8.123], [8.741, 10.244, 15.756], [4.212, 6.23, 10.241], [4.621, 7.228, 5.832], [2.48, 3.031, 10.204], [8.967, 0.831, 7.511], [0.288, 8.145, 13.258], [6.203, 8.433, 11.089], [2.162, 1.902, 11.428], [7.81, 8.662, 7.129], [7.625, 8.585, 8.762], [8.307, 6.942, 10.833], [1.675, 7.556, 12.604], [6.767, 9.359, 9.862], [8.011, 5.58, 8.556], [2.859, 3.557, 6.094], [8.404, 7.239, 6.6], [9.622, 9.228, 12.9], [5.014, 1.647, 7.57], [9.564, 10.057, 14.315], [8.633, 2.181, 11.546], [6.356, 9.006, 6.497], [0.539, 3.223, 8.292], [4.599, 8.04, 8.296], [7.23, 1.427, 11.312], [9.118, 4.544, 10.726], [8.174, 8.532, 12.852], [5.016, 5.669, 6.246], [3.93, 6.607, 8.722], [7.625, 0.003, 10.617], [1.23, 7.391, 9.517], [3.61, 1.386, 11.888], [9.648, 1.973, 6.563], [4.716, 5.544, 7.824], [10.32, 2.588, 18.699], [10.43, 6.488, 9.28], [6.643, 5.344, 6.162], [5.637, 10.237, 9.085], [2.336, 6.854, 8.48], [2.965, 3.714, 7.706], [6.07, 1.26, 8.717], [6.577, 6.484, 12.933], [7.298, 7.494, 11.962], [10.417, 3.417, 6.773], [4.815, 8.59, 6.766], [10.314, 4.994, 16.966], [9.85, 0.458, 8.806], [1.334, 0.812, 10.547], [6.336, 1.168, 12.602], [1.346, 2.493, 12.648], [1.594, 7.21, 11.062], [3.967, 4.629, 5.499], [7.546, 1.38, 8.07], [0.984, 8.976, 9.371], [5.623, 9.826, 15.543], [3.644, 0.997, 6.981], [3.87, 9.921, 6.551], [9.304, 4.615, 6.542], [7.15, 0.002, 15.526], [1.226, 3.705, 5.79], [9.003, 5.876, 9.828], [8.626, 3.745, 12.086], [8.76, 9.914, 6.724], [3.258, 1.998, 5.734], [0.234, 10.277, 10.016], [9.5, 1.062, 16.38], [6.212, 2.122, 10.113], [10.01, 9.83, 11.443], [0.342, 5.56, 18.393], [2.073, 2.758, 8.658], [8.889, 9.023, 16.818], [3.289, 9.136, 22.679], [8.392, 2.562, 17.228], [8.965, 0.206, 19.485], [1.537, 8.022, 22.964], [6.848, 7.5, 18.747], [1.527, 2.635, 20.83], [3.692, 10.102, 19.51], [10.226, 5.908, 15.648], [10.377, 8.104, 18.94], [6.955, 2.218, 18.456], [5.042, 7.766, 20.821], [3.168, 1.322, 20.334], [3.464, 6.224, 20.347], [4.623, 0.478, 14.924], [10.287, 0.109, 24.067], [8.536, 4.207, 24.493], [5.035, 4.206, 24.501], [1.658, 9.728, 17.304], [8.539, 1.401, 24.442], [1.539, 9.461, 24.491], [5.016, 2.101, 20.723], [3.338, 7.592, 18.805], [1.527, 5.27, 20.589], [10.286, 9.137, 22.678], [8.536, 9.459, 24.493], [5.036, 6.649, 24.444], [3.288, 5.356, 24.069], [10.284, 1.359, 22.483], [3.289, 0.106, 24.07], [1.534, 6.651, 24.436], [8.646, 5.395, 20.234], [1.533, 1.402, 24.44], [10.215, 1.445, 20.356], [10.313, 6.514, 20.326], [3.208, 4.857, 18.667], [6.787, 0.107, 24.07], [3.289, 3.887, 22.678], [8.535, 2.771, 22.967], [8.486, 2.412, 20.902], [6.783, 3.888, 22.68], [3.289, 1.36, 22.487], [5.037, 9.458, 24.497], [1.471, 3.887, 19.115], [6.782, 6.61, 22.488], [1.599, 7.795, 20.858], [6.784, 9.138, 22.677], [2.69, 2.22, 18.581], [10.286, 6.609, 22.483], [8.536, 8.022, 22.967], [6.785, 5.356, 24.071], [1.807, 9.005, 19.199], [5.224, 5.255, 20.31], [8.455, 8.88, 18.91], [8.554, 7.91, 20.794], [5.124, 8.747, 18.933], [1.54, 4.209, 24.493], [3.288, 6.61, 22.486], [5.04, 1.4, 24.446], [5.538, 5.13, 15.717], [8.538, 6.648, 24.437], [3.886, 4.712, 16.767], [6.893, 6.302, 20.422], [10.288, 3.885, 22.678], [5.037, 8.02, 22.968], [1.538, 2.771, 22.966], [10.288, 5.357, 24.066], [0.886, 3.776, 16.681], [6.855, 1.375, 20.233], [6.588, 9.985, 19.605], [5.036, 2.77, 22.97], [6.785, 1.362, 22.486], [1.011, 7.88, 15.842], [4.864, 4.154, 11.008], [7.422, 2.982, 15.556], [2.862, 6.04, 15.863], [4.374, 6.498, 13.967], [1.94, 6.215, 13.405], [1.494, 4.162, 14.135], [3.357, 3.06, 15.83], [5.394, 2.687, 14.315], [4.042, 4.29, 13.289], [4.617, 9.993, 12.607], [5.512, 8.641, 14.442], [1.316, 0.144, 20.243], [9.55, 4.194, 13.34], [7.89, 5.16, 14.813], [1.728, 1.409, 16.71], [5.242, 9.323, 17.021], [2.887, 8.526, 13.019], [8.775, 4.521, 17.15]]}, "structure_after_r2SCAN": {"cell_angstrom": [10.5, 10.5, 30.0], "elements": "O Si O Si O O O Si O O Si Si O O Si Si O Si O Si O O O O O O Si O O Si Si O Si O O O O O O O O O Si O Si Si Si Si O O O O O O O O Si Si O O O O Si Si O O Si O O O O Si O O Hf O Hf O O O O O O O Hf Hf O Hf O O O O O O O O O O O Hf O Hf O O O Hf Hf O Hf O Hf O O O O Hf O O O O O Hf Hf Hf O Hf O Hf O O O O O Hf Hf O Hf Hf Hf O Hf O Hf O Sr Sr O O Pr O Pr O Pr O Pr O O O Pr Pr O O O", "tags": "1001101011100111000101100011100111001000000110010111100010001011001111101211211111111112221221112222222121112221222121212221111122212112222111221111111111111111111", "positions_angstrom": [[7.108, 3.897, 12.476], [8.084, 5.656, 6.927], [2.458, 1.23, 8.123], [8.749, 10.238, 15.598], [4.23, 6.245, 10.233], [4.621, 7.228, 5.832], [2.451, 3.046, 10.201], [8.967, 0.831, 7.511], [0.28, 8.161, 13.164], [6.197, 8.423, 11.07], [2.197, 1.89, 11.416], [7.81, 8.662, 7.129], [7.625, 8.585, 8.762], [8.297, 6.908, 10.823], [1.686, 7.596, 12.552], [6.77, 9.358, 9.852], [8.011, 5.58, 8.556], [2.859, 3.557, 6.094], [8.404, 7.239, 6.6], [9.613, 9.235, 12.811], [5.014, 1.647, 7.57], [9.57, 10.126, 14.167], [8.686, 2.146, 11.479], [6.356, 9.006, 6.497], [0.539, 3.223, 8.292], [4.599, 8.04, 8.296], [7.264, 1.417, 11.282], [9.166, 4.51, 10.658], [8.18, 8.512, 12.811], [5.016, 5.669, 6.246], [3.93, 6.607, 8.722], [7.636, -0.008, 10.585], [1.227, 7.393, 9.505], [3.69, 1.452, 11.81], [9.648, 1.973, 6.563], [4.716, 5.544, 7.824], [10.387, 2.53, 18.437], [10.43, 6.488, 9.28], [6.643, 5.344, 6.162], [5.637, 10.237, 9.085], [2.336, 6.854, 8.48], [2.965, 3.714, 7.706], [6.07, 1.26, 8.717], [6.583, 6.441, 12.894], [7.29, 7.479, 11.942], [10.417, 3.417, 6.773], [4.815, 8.59, 6.766], [10.25, 4.974, 16.746], [9.85, 0.458, 8.806], [1.393, 0.781, 10.53], [6.386, 1.125, 12.567], [1.374, 2.387, 12.666], [1.625, 7.173, 11.031], [3.967, 4.629, 5.499], [7.546, 1.38, 8.07], [0.984, 8.976, 9.371], [5.646, 9.813, 15.346], [3.644, 0.997, 6.981], [3.87, 9.921, 6.551], [9.304, 4.615, 6.542], [7.16, -0.004, 15.393], [1.226, 3.705, 5.79], [9.015, 5.866, 9.814], [8.662, 3.707, 12.004], [8.76, 9.914, 6.724], [3.258, 1.998, 5.734], [0.254, 10.29, 9.993], [9.503, 1.044, 16.239], [6.233, 2.122, 10.101], [9.985, 9.85, 11.374], [0.352, 5.505, 18.154], [2.073, 2.758, 8.658], [8.914, 8.99, 16.611], [3.333, 9.079, 22.421], [8.352, 2.547, 17.005], [8.988, 0.169, 19.243], [1.581, 7.965, 22.707], [6.884, 7.456, 18.486], [1.562, 2.599, 20.584], [3.733, 10.06, 19.28], [10.13, 5.951, 15.478], [10.42, 8.064, 18.7], [6.923, 2.157, 18.218], [5.081, 7.717, 20.572], [3.214, 1.289, 20.067], [3.488, 6.197, 20.104], [4.646, 0.456, 14.722], [10.332, 0.052, 23.809], [8.58, 4.15, 24.236], [5.079, 4.149, 24.243], [1.665, 9.698, 17.081], [8.583, 1.344, 24.184], [1.583, 9.404, 24.233], [5.058, 2.054, 20.477], [3.373, 7.552, 18.551], [1.542, 5.235, 20.368], [10.33, 9.08, 22.42], [8.58, 9.402, 24.235], [5.081, 6.592, 24.186], [3.332, 5.299, 23.812], [10.328, 1.302, 22.225], [3.333, 0.049, 23.812], [1.578, 6.594, 24.178], [8.681, 5.357, 19.994], [1.577, 1.345, 24.182], [10.25, 1.397, 20.102], [10.34, 6.48, 20.08], [3.224, 4.813, 18.468], [6.831, 0.05, 23.812], [3.334, 3.83, 22.421], [8.579, 2.714, 22.71], [8.528, 2.372, 20.641], [6.827, 3.831, 22.422], [3.333, 1.303, 22.23], [5.082, 9.4, 24.239], [1.49, 3.859, 18.914], [6.826, 6.553, 22.23], [1.655, 7.749, 20.604], [6.829, 9.081, 22.42], [2.717, 2.207, 18.33], [10.331, 6.552, 22.225], [8.58, 7.965, 22.709], [6.83, 5.299, 23.814], [1.856, 8.98, 18.957], [5.258, 5.219, 20.06], [8.485, 8.836, 18.68], [8.591, 7.864, 20.546], [5.159, 8.705, 18.7], [1.584, 4.152, 24.235], [3.332, 6.553, 22.228], [5.084, 1.343, 24.188], [5.538, 5.034, 15.522], [8.582, 6.591, 24.179], [3.922, 4.583, 16.597], [6.924, 6.257, 20.163], [10.332, 3.828, 22.42], [5.081, 7.963, 22.71], [1.583, 2.714, 22.708], [10.332, 5.3, 23.808], [0.769, 3.749, 16.352], [6.896, 1.319, 19.994], [6.628, 9.928, 19.372], [5.08, 2.712, 22.712], [6.83, 1.305, 22.228], [1.071, 7.802, 15.709], [4.865, 4.144, 10.916], [7.395, 2.934, 15.348], [2.9, 5.94, 15.76], [4.36, 6.487, 13.898], [1.954, 6.304, 13.421], [1.541, 4.182, 14.02], [3.289, 3.007, 15.596], [5.354, 2.666, 14.13], [3.986, 4.321, 13.124], [4.625, 9.989, 12.483], [5.553, 8.627, 14.247], [1.358, 0.115, 19.994], [9.581, 4.168, 13.25], [7.875, 5.127, 14.652], [1.588, 1.401, 16.52], [5.235, 9.293, 16.803], [2.884, 8.584, 12.942], [8.715, 4.51, 16.978]]}, "notes_on_the_results": {"known_limit": "Where our DFT code holds a lanthanide's 4f shell in the core, it uses pslibrary's PAW files with an added f projector. That projector was set by agreement with VASP, so a repeat in VASP isn't wholly independent. "}, "run_times": ["melt and quench of 2 cells with the learned potential PET-MAD, 64 runs (163 atoms): 2,326 to 5,967 s each on 4 vCPUs (AMD EPYC, Intel Xeon).", "r²SCAN relaxation in our DFT code, 128 runs (163 atoms): 181 to 1,067 s each on 16 vCPUs (AMD EPYC, Intel Xeon).", "HSE06 single point in our DFT code, 4 runs (163 atoms): 485 to 1,467 s each on 16 vCPUs (AMD EPYC, Intel Xeon)."]}